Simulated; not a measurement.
{"formula": "Ni5Zn2", "space_group": "Cccm", "property": "electric field gradients and quadrupole couplings", "method": {"name": "r²SCAN", "program": "our DFT code", "known_error": "In our tests on 74 crystals, none a known magnet or with a U, 83 quadrupole couplings lay typically 10% from the measured ones, but small ones can be far off, and in four salts with nearly degenerate d orbitals Fe's Mössbauer splittings were mostly 1.6 to 3 times too large."}, "notes": ["The gradients are for atoms at rest. Vzz is the tensor's principal value of largest size. A coupling is the size of eQVzz/h, for the isotope's tabulated quadrupole moment Q (Stone, IAEA, INDC(NDS)-0833, 2021). A site's number counts its element's sites in the structure's order.", "The gradients are those of the magnetic state, whose order, uneven filling of the orbitals or slight distortion can give a site a gradient or an asymmetry that the structure's symmetry forbids. Where it makes a site's atoms differ, the largest is given. An NQR line leaves out the hyperfine field of that order, which would split it."], "caution": "Some of these results are doubtful; see the notes after them.", "structure": {"cell": {"a": 6.004, "b": 10.78, "c": 4.998}, "sites": [["Ni", "4a", 0, 0, 0.25], ["Ni", "8h", 0, 0.2285, 0.25], ["Ni", "8l", 0.2201, 0.377, 0], ["Zn", "8l", 0.1949, 0.6061, 0]], "relaxed_in": "r²SCAN", "starting_structure": "a calculated one from the Alexandria database"}, "values": {"sites": {"Ni1": {"Vzz_1e21_V_per_m2": -0.25, "asymmetry": 0.19, "isotope": "61Ni", "quadrupole_coupling_size_MHz": 0.973, "highest_NQR_line_MHz": 0.49}, "Ni2": {"Vzz_1e21_V_per_m2": 1.01, "asymmetry": 0.18, "isotope": "61Ni", "quadrupole_coupling_size_MHz": 3.96, "highest_NQR_line_MHz": 1.99}, "Ni3": {"Vzz_1e21_V_per_m2": -1.47, "asymmetry": 0.32, "isotope": "61Ni", "quadrupole_coupling_size_MHz": 5.77, "highest_NQR_line_MHz": 2.94}, "Zn": {"Vzz_1e21_V_per_m2": 4.2, "asymmetry": 0.77, "Vzz_axis": "at 42° to its shortest bond (to Ni)", "isotope": "67Zn", "quadrupole_coupling_size_MHz": 12.4, "highest_NQR_line_MHz": 3.41}}}, "ground_state": {"method": "r²SCAN", "program": "our DFT code", "energy_above_hull_meV_per_atom": 110, "magnetic_order": "ferromagnetic"}, "notes_on_the_results": {"notes": ["The gradient at Ni1, Ni2 and Ni3 is less sure than the known error says. In our repeats of gradients over 0.3 × 10²¹ V/m² that passed our other checks, our DFT code's and VASP's sizes differed by over a quarter at 17 of 48 sites of Ni and 12 of 44 of Ir, against 4% of all others.", "At Ni1, Ni2 and Ni3, a coarser mesh of k-points may change the gradient by up to a quarter, or by 0.04 × 10²¹ V/m² where it is small.", "The remaining notes are on the crystal's structure and ground state.", "DFT often gives a metal weak moments that the real one lacks, so this one's may not be real."]}, "run_times": {"this_property": ["Our DFT code, r²SCAN single point with electric field gradients, 2 runs (14 atoms, spin-polarised): 92 s (576 k-points) and 2.5 min (1,152 k-points) on 16 vCPUs (Intel Xeon)."]}}